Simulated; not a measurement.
{"formula": "TeSe2O6", "space_group": "P2_1/c", "property": "Seebeck coefficient against doping and temperature", "of": {"carriers": "holes"}, "method": {"name": "Boltzmann equation at a constant relaxation time, on r²SCAN's bands with spin–orbit coupling", "program": "The DFT code and BoltzTraP2 26.3.1", "known_error": "In our only tests with gaps over 1 eV in r²SCAN, on three oxides and TiCoSb, whose gaps reach 2.2 eV, it fell short of all 14 measured coefficients, typically by a third. Our checks add no k-points between the lines that a note describes, so a value can occasionally be off by several times what they show, above all where many bands cross near an edge, as in a supercell."}, "notes": ["Each mass is that of one parabolic band with as many holes and the same conductivity or Seebeck coefficient.", "While one sign of carrier conducts, the coefficient depends on how the relaxation time changes with energy, and not on its length. The second set of values has scattering in proportion to the density of states, which in doped crystals missed measurements by more, nearly always falling short, and sometimes had the wrong sign.", "The highest power factor is sought among the dopings of 10¹⁷ to 10²¹ per cm³ that give the coefficient the carriers' own sign, and leave the Fermi level within 0.5 eV of the gap.", "Doping only moves the Fermi level in the static crystal's bands, which is crude at 10²¹ per cm³. Phonon drag and polarons are left out, and whether the crystal can be so doped or so heated isn't calculated.", "The remaining notes are on the crystal's structure and ground state.", "The gap in r²SCAN is typically 20 to 30% too narrow, by our tests.", "With spin–orbit coupling a gap in r²SCAN is usually too narrow, so it needn't be nearer the real one than the gap without."], "caution": "Some of these results are doubtful; see the notes after them.", "values": {"net_doping_per_cm3": [1e+18, 1e+19, 1e+20, 1e+21], "seebeck_coefficient_microvolt_per_K": {"300 K": [521, 325, 150, 33], "600 K": [616, 418, 227, 66], "900 K": [664, 466, 271, 94]}, "seebeck_coefficient_with_scattering_by_density_of_states_microvolt_per_K": {"300 K": [461, 266, 98, 19], "600 K": [559, 362, 176, 39], "900 K": [613, 416, 223, 58]}, "seebeck_coefficient_by_axis_microvolt_per_K": {"best conducting": {"300 K": [522, 327, 152, 33], "600 K": [618, 420, 229, 67], "900 K": [666, 468, 272, 93]}, "second": {"300 K": [521, 326, 151, 33], "600 K": [617, 419, 228, 66], "900 K": [665, 467, 272, 94]}, "third": {"300 K": [null, null, null, null], "600 K": [null, null, null, null], "900 K": [null, null, null, null]}}, "conductivity_over_relaxation_time_1e18_per_ohm_m_s": {"300 K": [0.054, 0.53, 5.1, 39], "600 K": [0.048, 0.48, 4.7, 37], "900 K": [0.043, 0.43, 4.2, 35]}, "conductivity_over_relaxation_time_by_axis_1e18_per_ohm_m_s": {"best conducting": {"300 K": [0.08, 0.8, 7.7, 60], "600 K": [0.073, 0.73, 7.1, 58], "900 K": [0.066, 0.66, 6.5, 54]}, "second": {"300 K": [0.073, 0.73, 7.0, 55], "600 K": [0.066, 0.66, 6.5, 52], "900 K": [0.06, 0.6, 5.9, 48]}, "third": {"300 K": [null, null, null, null], "600 K": [null, null, null, null], "900 K": [null, null, null, null]}}, "undoped_seebeck_coefficient_microvolt_per_K": {"900 K": 209}, "undoped_seebeck_coefficient_with_scattering_by_density_of_states_microvolt_per_K": {"900 K": -261}, "undoped_seebeck_coefficient_by_axis_microvolt_per_K": {"best conducting": {"900 K": 330}, "second": {"900 K": 189}, "third": {"900 K": null}}, "undoped_conductivity_over_relaxation_time_1e18_per_ohm_m_s": {"900 K": 2.1e-05}, "undoped_conductivity_over_relaxation_time_by_axis_1e18_per_ohm_m_s": {"best conducting": {"900 K": 2.9e-05}, "second": {"900 K": 2.9e-05}, "third": {"900 K": 3.6e-06}}, "undoped_carriers_of_each_sign_per_cm3": {"900 K": 270000000000000.0}, "fermi_level_below_the_valence_band_top_eV": {"300 K": [-0.09, -0.03, 0.05, 0.25], "600 K": [-0.24, -0.12, 0.01, 0.24], "900 K": [-0.41, -0.23, -0.05, 0.22]}, "conductivity_mass_in_electron_masses": {"300 K": [0.53, 0.53, 0.55, 0.72], "600 K": [0.58, 0.59, 0.6, 0.76], "900 K": [0.65, 0.65, 0.66, 0.81]}, "seebeck_mass_in_electron_masses": {"300 K": [1.2, 1.2, 1.3, 1.1], "600 K": [1.3, 1.3, 1.3, 1.1], "900 K": [1.3, 1.3, 1.2, 1.1]}, "highest_power_factor_over_relaxation_time_1e10_W_per_m_K2_s": {"300 K": 12, "600 K": 28, "900 K": 40}, "doping_at_that_power_factor_per_cm3": {"300 K": 2e+20, "600 K": 3e+20, "900 K": 4e+20}, "seebeck_coefficient_at_that_power_factor_microvolt_per_K": {"300 K": 122, "600 K": 157, "900 K": 169}, "gap_of_these_bands_eV": 2.06}, "structure": {"cell": {"a": 4.93, "b": 8.901, "c": 7.157, "beta": 109.36}, "sites": [["Te", "2a", 0, 0, 0], ["Se", "4e", 0.3584, 0.1459, 0.6765], ["O", "4e", 0.0958, 0.0486, 0.7306], ["O", "4e", 0.2504, 0.1723, 0.1893], ["O", "4e", 0.37, 0.6478, 0.5986]], "relaxed_in": "r²SCAN", "starting_structure": "a calculated one from the Open Quantum Materials Database"}, "ground_state": {"method": "r²SCAN", "program": "dft", "energy_above_hull_meV_per_atom": 72, "magnetic_order": "none"}, "notes_on_the_results": {"notes": ["The bands have a gap of 2.06 eV, against a gap of 2.19 eV without spin–orbit coupling.", "Within 0.3 eV of their top, the valence bands have maxima at a point near k = (0.24, 0, −0.52) (2 valleys). Here k is in the reciprocal axes of the conventional cell. Valleys with a barrier of under 15 meV between them count as one. Where two bands cross, the interpolation can make the crossing look like a valley.", "The sums count the calculated bands' states within 1.2 eV of the band edges, with BoltzTraP2's limit on the Fermi function's argument (fd._FD_XMAX) set to 60. For the second set, our script finds the mean squared velocity at each energy in bins of 0.005 meV, on up to eight randomly shifted k-meshes.", "BoltzTraP2 interpolated the bands from 1,380 k-points that symmetry leaves distinct, and misses further points near the edges by about 1 meV. The crystal's lattice planes lie up to 8.9 Å apart, so each k-point near a band edge was put on a line of 12 across the zone, at right angles to those planes. As a check, the sums were repeated with lines of half as many, and with a Fourier series that is smoother from one line to the next, each time with other random shifts. That changes the given tables of Seebeck coefficients and conductivities by 4% or less, with a coefficient's size taken as at least 86 μV/K and at most 500. Any that it changes by over 5%, or doesn't give, is null, as is an axis's coefficient wherever its conductivity is. So is any mass or power factor that rests on one, or itself changes by over 10%, or whose best doping isn't settled.", "The undoped values hang on the gap, and the coefficient above all on the assumption that electrons and holes have the same relaxation time. At 900 K the two sets disagree even in its sign, so the bands alone don't settle it. At 900 K they hold only for a perfect crystal, since a real one's defects can outnumber so few carriers. At 300 and 600 K so few carriers cross the gap that they aren't given.", "The values without an axis are for grains of all orientations side by side. In so low a symmetry the axes are the conductivity's principal ones, which are found anew at each doping and temperature. It can conduct under 5% as well along the third as it does at best, so the coefficient there is of little use."]}, "run_times": {"this_property": ["r²SCAN+SOC single point with band energies, 4 runs (18 atoms, 40 k-points): from 29 s (bands at 52 k-points) to 68 s (bands at 186 k-points) on 16 vCPUs (AMD EPYC), summing to 3.4 min.", "r²SCAN+SOC single point with band energies, 5 runs (18 atoms, 40 k-points): from 62 s (bands at 189 k-points) to 2.0 min (bands at 190 k-points) on 16 vCPUs (Intel Xeon), summing to 7.1 min.", "BoltzTraP2, band interpolation and Boltzmann transport, 3 runs (18 atoms, 6 bands): from 13 s to 23 s (both of those: 1,380 irreducible k-points) on 4 vCPUs (Intel Xeon), summing to 58 s.", "BoltzTraP2, band interpolation and search for valleys (18 atoms, 6 bands, 439 irreducible k-points): 4 s on 4 vCPUs (AMD EPYC).", "Together these used 2.9 vCPU-hours."]}}